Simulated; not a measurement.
{"formula": "CoP", "space_group": "Pnma", "property": "relaxed structure and ground state", "method": {"name": "AM05", "program": "VASP 6.6.1", "in_general": "The crystal is relaxed with density functional theory in VASP, a plane-wave PAW code, using AM05, a GGA functional, with spin. DFT starts from a learned potential's guess (PET-MAD or PET-OMat) where that lies near the starting structure, and from the starting structure too where the guess goes far. A few collinear magnetic orders are tried wherever a moment survives, and the relaxation keeps the starting symmetry unless such an order lowers it. All this is at 0 K, for perfectly ordered crystals, without zero-point energy, spin–orbit coupling, a Hubbard U or long-range dispersion forces. VASP gives the energies, forces and stresses, and our own optimiser moves the atoms and the cell, with the stress corrected for the finite cutoff."}, "structure": {"cell": {"a": 4.99, "b": 3.222, "c": 5.454}, "sites": [["Co", "4c", 0.0023, 0.25, 0.1949], ["P", "4c", 0.1888, 0.25, 0.5823]], "relaxed_in": "AM05", "starting_structure": "a measured one from the Crystallography Open Database", "before_relaxation": {"space_group": "Pnma", "cell": {"a": 5.076, "b": 3.281, "c": 5.599}, "sites": [["Co", "4c", 0.005, 0.25, 0.2], ["P", "4c", 0.19, 0.25, 0.57]]}}, "values": {"volume_Å3_per_atom": 10.96, "density_g_per_cm3": 6.81, "formation_energy_eV_per_atom": -0.736, "band_gap_eV": 0.0, "magnetic_order": "none"}, "measured": ["Measured at an unlisted temperature: a = 5.076 Å, b = 3.281 Å and c = 5.599 Å (Wyckoff, Crystal Structures, volume 1, 1963; COD 9008928). The relaxed volume is 6.0% smaller. In the measured cell, the relaxed fractional coordinates put every atom within 0.07 Å of its measured place."], "notes_on_the_results": {"notes": ["Relaxed CoP: space group Pnma, 8 atoms in the primitive cell, 10.96 Å³ per atom, 6.81 g/cm³", "Neighbours: Co has 6 P (1 at 2.18, 2 at 2.23 and 3 at 2.31 Å) and 4 Co (2 at 2.57 and 2 at 2.67 Å) [CoP₆ octahedron, angles 71 to 107°]. P has 6 Co (1 at 2.18, 2 at 2.23 and 3 at 2.31 Å).", "Formation energy: −0.736 eV per atom, from ferromagnetic hcp Co (space group P6_3/mmc) and black P (space group Cmce; measured enthalpies usually start from red P or else from white P, which lies higher).", "Magnetism: no moments. No lower state came from starting with parallel or opposed spins.", "Band gap (AM05): none, so it is a metal. The density of states at the Fermi level, averaged over about 0.1 eV, is 0.48 per eV per atom."]}, "run_times": {"this_calculation": ["VASP, AM05 single point, 8 runs (8 atoms): from 25 s (280 k-points, light settings) to 72 s (280 k-points, spin-polarised, light settings) on 16 vCPUs, summing to 6.2 min.", "VASP, AM05 single point, 2 runs (16 atoms, 160 k-points, spin-polarised, light settings): 2.1 to 2.5 min each on 32 vCPUs.", "The learned potential PET-OMat, finite-difference Hessian to precondition DFT's relaxation, 2 runs (8 atoms): 11 to 12 s each on 4 vCPUs (Intel Xeon).", "VASP, AM05 relaxation, 2 runs (8 atoms): 95 s (480 k-points, 3 steps) and 2.1 min (224 k-points, 4 steps) on 16 vCPUs (Intel Xeon).", "VASP, AM05 single point with band energies (8 atoms, 480 k-points, bands at 238 k-points): 82 s on 16 vCPUs (Intel Xeon).", "Together these used 5.5 vCPU-hours."]}}